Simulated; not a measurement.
{"formula": "Sr6MnIn(BO3)6", "space_group": "P-1", "property": "surface energy and band edges", "of": {"face": "(1 0 -3)", "termination": "Sr (out of Sr3B2O4), with O (out of BO) at 0.11 Å, half a plane of O at 0.23 Å, half a plane of O at 1.11 Å, B (out of BO) at 1.30 Å, Sr2B2O4 (out of Sr3B2O4) at 1.52 Å and 2 O at 1.78 Å beneath it as cut"}, "method": {"name": "r²SCAN+U (U = 1.7 eV on Mn) on a slab", "program": "dft"}, "notes": ["The cut isn't flat, but goes round some atoms.", "The cut breaks 21.9 Sr–O (2.51 to 2.82 Å), 2.6 In–O (2.18 to 2.20 Å) and 1.3 Mn–O (2.18 Å) bonds per nm², for the two new faces together.", "In the slab's middle, the orbitals that have a U started from the crystal's own filling. Near its faces they went on from a thinner slab's, which had started from that too. The free atoms were slightly shaken. The outer ions' other fillings weren't searched, and one may lie lower.", "The slab is bare and stoichiometric. A learned potential (PET-OMat) chose its cut and starting positions, from which r²SCAN+U relaxed it, with its middle held.", "The remaining notes are on the crystal's structure and ground state.", "In our tests on oxides, the gap in r²SCAN with a U missed measured ones by 0.5 eV on average, and was about as often too wide as too narrow.", "r²SCAN+U can choose the wrong magnetic order, or give one to a crystal that really has none.", "With a U, an order of the d orbitals can distort a crystal far more than it really does."], "caution": "Some of these results are doubtful; see the notes after them.", "values": {"surface_energy_J_per_m2": null, "ionisation_energy_eV": null, "electron_affinity_eV": null}, "structure": {"cell": {"a": 7.573, "b": 7.585, "c": 7.714, "alpha": 104.63, "beta": 105.54, "gamma": 105.32}, "sites": [["Sr", "2i", 0.153, 0.6695, 0.7624], ["Sr", "2i", 0.2328, 0.8482, 0.337], ["Sr", "2i", 0.3344, 0.2384, 0.8448], ["Mn", "1a", 0, 0, 0], ["In", "1h", 0.5, 0.5, 0.5], ["B", "2i", 0.1266, 0.2057, 0.4603], ["B", "2i", 0.2075, 0.4508, 0.1286], ["B", "2i", 0.449, 0.1309, 0.2064], ["O", "2i", 0.0034, 0.9372, 0.7089], ["O", "2i", 0.0625, 0.3142, 0.5825], ["O", "2i", 0.0713, 0.2679, 0.0044], ["O", "2i", 0.2275, 0.5081, 0.3205], ["O", "2i", 0.268, 0.0029, 0.0684], ["O", "2i", 0.2998, 0.5743, 0.0537], ["O", "2i", 0.3255, 0.2291, 0.5123], ["O", "2i", 0.4282, 0.9436, 0.6982], ["O", "2i", 0.4933, 0.6734, 0.7718]], "relaxed_in": "r²SCAN+U (U = 1.7 eV on Mn)", "starting_structure": "a calculated one from the Materials Cloud three-dimensional crystals database, as copied in the data set Massive Atomic Diversity", "slab": {"atoms": 256, "thickness_A": 19.9, "surface_cell": {"a": 7.58, "b": 20.46, "gamma": 89.0}}}, "ground_state": {"method": "r²SCAN+U", "program": "dft", "energy_above_hull_meV_per_atom": 0, "magnetic_order": "ferromagnetic", "kind_of_order_is_decided_in_this_method": false}, "notes_on_the_results": {"notes": ["More than 3.5 Å below the face, neighbouring atoms move 0.5 Å against each other as the slab relaxes, so it may no longer be a piece of this crystal. So its figures are unreliable, and none is given as a value.", "The remaining notes are on the crystal's structure and ground state.", "The crystal's relaxation began in space group R-3 with 32 atoms in the primitive cell, and didn't keep that symmetry.", "The magnetic order is undecided, since the lowest states are too close to rank with confidence. The spins lie 7.6 Å or more apart and hardly couple, so they would be paramagnetic at all but the lowest temperatures.", "The gap depends on the order: in r²SCAN+U and on the same k-points, another state, with opposed spins and no net moment, has a gap that is 0.07 eV wider."], "on_the_method": {"known_error": "None applies, since it gives no value."}}, "run_times": {"this_property": ["The learned potential PET-OMat, first guess at the structure, which DFT may not use (32 atoms): 14 s on 4 vCPUs (AMD EPYC).", "The learned potential PET-OMat, screening and relaxations of candidate slabs, 6 runs: from 8 s (at most 96 atoms) to 10 min (at most 96 atoms, 13 faces) on 16 vCPUs, summing to 33 min.", "r²SCAN+U relaxation in a fixed cell, 9 runs (spin-polarised): from 49 s (32 atoms, 30 k-points, 7 steps) to 15 min (256 atoms, 3 k-points, cell with vacuum, 7 steps) on 16 vCPUs, summing to 55 min.", "r²SCAN+U single point, 12 runs (spin-polarised): from 14 s (32 atoms, 30 k-points) to 8.8 min (160 atoms, 8 k-points, cell with vacuum) on 16 vCPUs (AMD EPYC), summing to 44 min.", "r²SCAN+U single point with band energies, 3 runs (spin-polarised): from 13 s (32 atoms, 3×3×3 k-mesh, bands at 1 k-point) to 20 min (256 atoms, 3 k-points, bands at 11 k-points, cell with vacuum) on 16 vCPUs (AMD EPYC), summing to 36 min.", "HSE06 single point with band energies (32 atoms, 3×3×3 k-mesh, bands at 1 k-point, spin-polarised): 71 s on 16 vCPUs (AMD EPYC).", "HSE06 single point (128 atoms, 2 k-points, spin-polarised, cell with vacuum): 75 min on 32 vCPUs (Intel Xeon).", "Together these used 85 vCPU-hours.", "These runs were for 4 cuts of its faces together."]}}